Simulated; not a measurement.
{"formula": "C12H18BBrN3P", "space_group": "P-1", "property": "relaxed structure and formation energy", "method": {"name": "r²SCAN+rVV10", "program": "dft", "known_error": "On molecular and organic crystals with hydrogen in our tests, none with a Hubbard U, it put 14 formation energies 0.1 eV per atom below their measured enthalpies, and made volumes 5% too small, on average. Its competing phases and elements may have used any of our builds. Put on one zero, their energies agreed within 0.13 meV per atom in nine of ten, but about one magnetic run in fifty ended in another state."}, "notes": ["The hull is built from a list of measured and predicted phases of these elements, in the same method. Most of those were relaxed by a learned potential and then loosely by DFT, which in a few left the potential's cell as it was.", "The formation energy leaves out zero-point energy, which matters with so much hydrogen.", "The cohesive energy is relative to free atoms, and not to free molecules.", "An organic compound can lie far above the hull and still keep, since its bonds change only over high barriers.", "The groups are judged by their atoms' distances, and leave out bonds to metals.", "A label such as C1 counts that element's sites, in the structure's order.", "Our list of phases has no other structure of this formula, so none was compared.", "In a crystal of molecules, the gap in r²SCAN+rVV10 was typically 35 to 45% narrower than by G₀W₀ in our tests."], "values": {"formation_energy_eV_per_atom": -0.037, "energy_above_hull_meV_per_atom": 291, "cohesive_energy_eV_per_atom": 4.49, "band_gap_eV": 3.55, "gap_is_direct": false, "least_direct_gap_eV": 3.57, "density_g_per_cm3": 1.5, "volume_Å3_per_atom": 10.02, "magnetic_order": "none", "covalent_groups_of_non_metals_per_formula_unit": {"C12H18BBrN3P": 1}, "dimensions_of_bonding": 0, "is_polar": false, "nearest_neighbours_Å": {"C–H": 1.08, "H–B": 1.21, "N–N": 1.29, "C–N": 1.35, "C–C": 1.38, "C–P": 1.79, "C–Br": 1.9}, "neighbours": {"C1": "1 H at 1.08 Å, 1 N at 1.35 Å and 1 C at 1.38 Å (N–C–C 105°)", "C2": "2 C at 1.39 Å and 1 N at 1.42 Å", "C3, C6, C7 and C10": "1 H at 1.08 Å and 2 C at 1.39 Å (C–C–C 119 to 120°)", "C4 and C8": "3 H at 1.09 Å and 1 C at 1.52 Å", "C5": "1 N at 1.37 Å, 1 C at 1.38 Å (N–C–C 108°) and 1 P at 1.79 Å", "C9 and C12": "2 H at 1.09 Å (107 to 108° apart), 1 C at 1.52 Å and 1 P at 1.81 to 1.82 Å (C–C–P 113 to 114°)", "C11": "2 C at 1.39 Å (122° apart) and 1 Br at 1.90 Å", "H1, H2, H4, H5, H6, H7, H9, H11, H12, H13, H14, H15, H16, H17 and H18": "1 C at 1.08 to 1.09 Å", "H3, H8 and H10": "1 B at 1.21 to 1.22 Å", "B": "3 H (2 at 1.21 and 1 at 1.22 Å) and 1 P at 1.91 Å", "P": "3 C (1 at 1.79, 1 at 1.81 and 1 at 1.82 Å) and 1 B at 1.91 Å", "N1": "2 C at 1.35 and 1.42 Å and 1 N at 1.36 Å", "N2": "2 N at 1.29 and 1.36 Å (108° apart)", "N3": "1 N at 1.29 Å and 1 C at 1.37 Å (N–N–C 109°)", "Br": "1 C at 1.90 Å"}, "lowest_mixture_of_other_formulas": [{"formula": "CH4", "space_group": "I-43m", "share_of_atoms": 0.469, "formation_energy_eV_per_atom": -0.258, "structure_is_from": "the Materials Project"}, {"formula": "C", "share_of_atoms": 0.24}, {"formula": "NH4Br", "space_group": "P-43m", "share_of_atoms": 0.167, "formation_energy_eV_per_atom": -0.6, "structure_is_from": "the Materials Project"}, {"formula": "BN", "space_group": "P6_3/mmc", "share_of_atoms": 0.056, "formation_energy_eV_per_atom": -1.409, "structure_is_from": "the Materials Project"}, {"formula": "PN2H", "space_group": "P2_12_12_1", "share_of_atoms": 0.056, "formation_energy_eV_per_atom": -0.521, "structure_is_from": "the Materials Project"}, {"formula": "P", "share_of_atoms": 0.014}], "energy_above_that_mixture_meV_per_atom": 291}, "structure": {"cell": {"a": 7.418, "b": 10.036, "c": 11.218, "alpha": 106.42, "beta": 104.25, "gamma": 105.87}, "sites": [["C", "2i", 0.0782, 0.3701, 0.184], ["C", "2i", 0.0959, 0.906, 0.8885], ["C", "2i", 0.1104, 0.0263, 0.848], ["C", "2i", 0.1563, 0.7304, 0.5458], ["C", "2i", 0.2246, 0.4727, 0.3015], ["C", "2i", 0.2231, 0.9243, 0.0108], ["C", "2i", 0.2574, 0.1652, 0.9292], ["C", "2i", 0.292, 0.1197, 0.5969], ["C", "2i", 0.3552, 0.7426, 0.526], ["C", "2i", 0.3702, 0.0631, 0.092], ["C", "2i", 0.3877, 0.1814, 0.0493], ["C", "2i", 0.414, 0.2865, 0.6472], ["H", "2i", -0.0031, 0.3831, 0.097], ["H", "2i", 0.0067, 0.012, 0.7546], ["H", "2i", 0.0056, 0.7011, 0.2493], ["H", "2i", 0.0494, 0.6151, 0.4997], ["H", "2i", 0.0874, 0.7976, 0.5038], ["H", "2i", 0.179, 0.7687, 0.6514], ["H", "2i", 0.1435, 0.1033, 0.6034], ["H", "2i", 0.1641, 0.669, 0.1283], ["H", "2i", 0.2097, 0.8329, 0.0453], ["H", "2i", 0.2524, 0.8709, 0.2749], ["H", "2i", 0.2683, 0.2594, 0.8987], ["H", "2i", 0.272, 0.0621, 0.4934], ["H", "2i", 0.3623, 0.0664, 0.6567], ["H", "2i", 0.3438, 0.3405, 0.5879], ["H", "2i", 0.4286, 0.681, 0.5737], ["H", "2i", 0.4287, 0.3418, 0.7501], ["H", "2i", 0.4587, 0.8592, 0.5684], ["H", "2i", 0.4706, 0.0775, 0.1869], ["B", "2i", 0.1696, 0.7366, 0.2388], ["P", "2i", 0.3313, 0.6721, 0.3528], ["N", "2i", 0.0494, 0.2368, 0.1971], ["N", "2i", 0.1732, 0.2556, 0.3172], ["N", "2i", 0.2776, 0.3971, 0.3796], ["Br", "2i", 0.4024, 0.6313, 0.8443]], "relaxed_in": "r²SCAN+rVV10", "before_relaxation": {"source": "a measured one from the Crystallography Open Database", "space_group": "P-1", "cell": {"a": 7.699, "b": 10.235, "c": 11.573, "alpha": 105.33, "beta": 104.97, "gamma": 107.29}, "sites": [["C", "2i", 0.0713, 0.3661, 0.1841], ["C", "2i", 0.0998, 0.9085, 0.8881], ["C", "2i", 0.1156, 0.0254, 0.8481], ["C", "2i", 0.1458, 0.7121, 0.524], ["C", "2i", 0.2174, 0.4666, 0.2939], ["C", "2i", 0.2212, 0.9297, 0.0071], ["C", "2i", 0.2581, 0.1624, 0.926], ["C", "2i", 0.297, 0.1304, 0.5871], ["C", "2i", 0.3391, 0.7309, 0.5102], ["C", "2i", 0.3636, 0.0664, 0.0851], ["C", "2i", 0.3826, 0.1812, 0.0435], ["C", "2i", 0.4221, 0.294, 0.6408], ["H", "2i", 0.0038, 0.3843, 0.115], ["H", "2i", 0.0301, 0.0117, 0.7685], ["H", "2i", 0.0461, 0.6899, 0.2194], ["H", "2i", 0.0617, 0.6094, 0.4868], ["H", "2i", 0.0869, 0.7648, 0.4805], ["H", "2i", 0.1651, 0.75, 0.6136], ["H", "2i", 0.1696, 0.1157, 0.5905], ["H", "2i", 0.1954, 0.698, 0.1489], ["H", "2i", 0.2071, 0.8513, 0.0351], ["H", "2i", 0.2309, 0.8356, 0.2657], ["H", "2i", 0.27, 0.2417, 0.8994], ["H", "2i", 0.2852, 0.0882, 0.4994], ["H", "2i", 0.3571, 0.0836, 0.6374], ["H", "2i", 0.3652, 0.3389, 0.5857], ["H", "2i", 0.399, 0.6799, 0.5568], ["H", "2i", 0.4195, 0.3377, 0.7254], ["H", "2i", 0.4238, 0.8348, 0.55], ["H", "2i", 0.4467, 0.0808, 0.1658], ["B", "2i", 0.1817, 0.73, 0.2306], ["P", "2i", 0.3255, 0.6634, 0.3455], ["N", "2i", 0.0431, 0.2341, 0.1949], ["N", "2i", 0.1704, 0.253, 0.3094], ["N", "2i", 0.2747, 0.3927, 0.3685], ["Br", "2i", 0.4142, 0.6324, 0.8526]]}}, "measured": ["The calculation began from the structure of COD 7153783 (Veillard et al., Organic & biomolecular chemistry, 2014, doi:10.1039/c4ob00397g)."], "notes_on_the_results": {"notes": ["DFT reaches this structure both by itself and after a learned potential has taken the relaxation's first steps. No distortion of lower symmetry was looked for, except any that an order of spins or orbitals brings, so the crystal may be unstable against one.", "Its volume ends 8% smaller than in the measured structure from which it began. The calculation leaves out thermal and zero-point expansion.", "The strongest bonds, judged by their lengths, form separate C₁₂H₁₈BPN₃Br groups, and the shortest contact between those is H–H at 2.10 Å. Between atoms other than H it is C–N at 3.20 Å.", "The formation energy is relative to graphite, H₂ molecules, α-rhombohedral B, black P (measured enthalpies usually start from red P or else from white P, which lies higher), N₂ molecules and solid Br₂.", "No moments survive from a start with parallel spins.", "The band gap is indirect, from the zone-boundary point k = (0.5, 0, −0.5) to the zone-boundary point k = (0, 0.5, 0). The least direct gap lies at the zone-boundary point k = (0.5, 0, −0.5). Here k is in the reciprocal axes of the conventional cell."]}, "run_times": {"relaxation_and_ground_state": ["The learned potential PET-MAD, first guess at the structure, which DFT may not use (72 atoms): 52 s on 4 vCPUs (Intel Xeon).", "r²SCAN+rVV10 single point, 2 runs (72 atoms, spin-polarised): 13 s (12 k-points) and 20 s (18 k-points) on 16 vCPUs (AMD EPYC).", "r²SCAN+rVV10 relaxation, 3 runs (72 atoms): from 28 s (60 k-points, 2 steps) to 50 s (12 k-points, 17 steps) on 16 vCPUs (AMD EPYC), summing to 1.8 min.", "r²SCAN+rVV10 single point with band energies, 2 runs (72 atoms, 18 k-points): 13 s (bands at 52 k-points) and 22 s (bands at 66 k-points) on 16 vCPUs (AMD EPYC).", "Together these used 50 vCPU-minutes."]}}